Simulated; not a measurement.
{"formula": "Sr2Ca6Pd", "space_group": "Fm-3m", "property": "electric field gradients and quadrupole couplings", "method": {"name": "r²SCAN", "program": "dft", "known_error": "These runs use the DFT code's usual PAW data, as the ground state did."}, "notes": ["The gradients are for atoms at rest. Vzz is the tensor's principal value of largest size. A coupling is the size of eQVzz/h, for the isotope's tabulated quadrupole moment Q (Stone, IAEA, INDC(NDS)-0833, 2021).", "The gradients are those of the magnetic state, whose order, uneven filling of the orbitals or slight distortion can give a site a gradient or an asymmetry that the structure's symmetry forbids. Where it makes a site's atoms differ, the largest is given. An NQR line leaves out the hyperfine field of that order, which would split it.", "The remaining notes are on the crystal's structure and ground state.", "r²SCAN can give a metal moments that are too large, or that the real one lacks, and can choose the wrong order."], "structure": {"cell": {"a": 11.473}, "sites": [["Sr", "8c", 0.25, 0.25, 0.25], ["Ca", "24e", 0.2486, 0, 0], ["Pd", "4a", 0, 0, 0]], "relaxed_in": "r²SCAN", "starting_structure": "a calculated one from the Alexandria database"}, "values": {"sites": {"Sr": {"Vzz_1e21_V_per_m2": 0.0}, "Ca": {"Vzz_1e21_V_per_m2": -1.93, "asymmetry": 0.0, "Vzz_axis": "along ⟨100⟩ (towards a neighbouring Pd)", "isotope": "43Ca", "quadrupole_coupling_size_MHz": 1.91, "highest_NQR_line_MHz": 0.409}, "Pd": {"Vzz_1e21_V_per_m2": 0.0}}}, "ground_state": {"method": "r²SCAN", "program": "dft", "energy_above_hull_meV_per_atom": null, "magnetic_order": "ferromagnetic"}, "notes_on_the_results": {"notes": ["Among the atoms of Ca, Vzz lies along 3 different directions.", "The remaining notes are on the crystal's structure and ground state.", "We don't give the energy above the hull, which is in doubt."]}, "run_times": {"this_property": ["r²SCAN single point with electric field gradients (9 atoms, 10×10×10 k-mesh, spin-polarised): 3.2 min on 4 vCPUs (Intel Xeon).", "r²SCAN single point with electric field gradients on a coarser k-mesh as a check (9 atoms, 8×8×8 k-mesh, spin-polarised): 2.0 min on 4 vCPUs (Intel Xeon).", "Together these used 21 vCPU-minutes."]}}